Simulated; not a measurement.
{"formula": "Sc8Se3S4", "space_group": "C2/m", "property": "electric field gradients and quadrupole couplings", "method": {"name": "r²SCAN", "program": "dft", "known_error": "In our tests on 74 crystals, 83 quadrupole couplings of various elements lay typically 10% from the measured ones, and within 25% four times in five, though small ones can be far off."}, "notes": ["The gradients are for atoms at rest. Vzz is the tensor's principal value of largest size. A coupling is the size of eQVzz/h, for the isotope's tabulated quadrupole moment Q (Stone, IAEA, INDC(NDS)-0833, 2021). A site's number counts its element's sites in the structure's order."], "caution": "Some of these results are doubtful; see the notes after them.", "structure": {"cell": {"a": 10.561, "b": 10.59, "c": 7.475, "beta": 135.01}, "sites": [["Sc", "4g", 0, 0.2639, 0], ["Sc", "4h", 0, 0.2592, 0.5], ["Sc", "4i", 0.266, 0, 0.0139], ["Sc", "4i", 0.2687, 0, 0.5204], ["Se", "2a", 0, 0, 0], ["Se", "4f", 0.25, 0.25, 0.5], ["S", "2b", 0, 0.5, 0], ["S", "2d", 0, 0.5, 0.5], ["S", "4e", 0.25, 0.25, 0]], "relaxed_in": "r²SCAN", "starting_structure": "a calculated one from the Alexandria database"}, "values": {"sites": {"Sc1": {"Vzz_1e21_V_per_m2": 0.67, "asymmetry": 0.13, "Vzz_axis": "at 90° to its shortest bond (to S)", "isotope": "45Sc", "quadrupole_coupling_size_MHz": 3.55, "highest_NQR_line_MHz": 0.76}, "Sc2": {"Vzz_1e21_V_per_m2": -0.57, "asymmetry": 0.75, "Vzz_axis": "towards a neighbouring Se", "isotope": "45Sc", "quadrupole_coupling_size_MHz": 3.03, "highest_NQR_line_MHz": 0.611}, "Sc3": {"Vzz_1e21_V_per_m2": -0.6, "asymmetry": 0.18, "Vzz_axis": "towards a neighbouring S", "isotope": "45Sc", "quadrupole_coupling_size_MHz": 3.2, "highest_NQR_line_MHz": 0.684}, "Sc4": {"Vzz_1e21_V_per_m2": 0.44, "asymmetry": 0.24, "Vzz_axis": "at 69° to its shortest bond (to S)", "isotope": "45Sc", "quadrupole_coupling_size_MHz": 2.32, "highest_NQR_line_MHz": 0.494}, "Se1": {"Vzz_1e21_V_per_m2": 1.05, "asymmetry": 0.9}, "Se2": {"Vzz_1e21_V_per_m2": 1.08, "asymmetry": 0.88}, "S1": {"Vzz_1e21_V_per_m2": -0.42, "asymmetry": 0.46, "isotope": "33S", "quadrupole_coupling_size_MHz": 0.712, "highest_NQR_line_MHz": 0.368}, "S2": {"Vzz_1e21_V_per_m2": 0.57, "asymmetry": 0.83, "isotope": "33S", "quadrupole_coupling_size_MHz": 0.948, "highest_NQR_line_MHz": 0.525}, "S3": {"Vzz_1e21_V_per_m2": -0.54, "asymmetry": 0.64, "isotope": "33S", "quadrupole_coupling_size_MHz": 0.907, "highest_NQR_line_MHz": 0.483}}}, "ground_state": {"method": "r²SCAN", "program": "dft", "energy_above_hull_meV_per_atom": 71, "magnetic_order": "none"}, "notes_on_the_results": {"notes": ["At Sc1, a coarser mesh of k-points changes the gradient by 9%.", "At Sc2, a coarser mesh of k-points changes the gradient by 8%.", "At Se1, Se2, S1, S2 and S3, a coarser mesh of k-points may change the gradient by up to a quarter, or by 0.04 × 10²¹ V/m² where it is small.", "Where the asymmetry is near 1, Vzz's sign and axis say little."]}, "run_times": {"this_property": ["r²SCAN single point with electric field gradients, 2 runs (15 atoms): 32 s (300 k-points) and 57 s (672 k-points) on 16 vCPUs (Intel Xeon)."]}}